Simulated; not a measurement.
{"formula": "NdSF", "space_group": "P4/nmm", "property": "point defect", "of": {"defect": "Mg on Nd's site"}, "method": {"name": "HSE06 supercell at one k-point, with the atoms held where r²SCAN left them after a search in PBEsol, and corrected for its size", "program": "VASP 6.6.1, with our DFT code for the band gap and the permittivities, and pydefect 0.10.1 for the correction", "known_error": "Only two deep acceptors' levels were checked, which were 0.06 and 0.13 eV deeper than measured; it binds localised holes less deeply than our study in r²SCAN, by up to 2 eV in the widest gaps."}, "notes": ["Charges from +1 to −1 were calculated, in a supercell of 48 atoms whose images lie 10.5 Å apart. There, at one mean-value k-point, away from Γ, VASP relaxed eight defect structures with PBEsol, and then, with r²SCAN, the best at each charge that the defect held. A relaxation stops, often at its first step in the second functional, once it is predicted to gain under 4 meV more in the first or 8 meV in the second, and that gain is counted. One that runs out of steps may have up to 50 meV left. The size correction (after Kumagai and Oba) uses a static permittivity of 13.6 to 15.6 by axis.", "Only the nearest neighbours are listed, so longer bonds may be left out.", "The remaining notes are on the crystal's structure and ground state.", "Nd is calculated as trivalent, with its 4f electrons held in the core, so their moment and levels are left out. Its PAW file is pslibrary's, regenerated with an added f projector that was set by agreement with VASP.", "The gap in r²SCAN is typically 20 to 30% too narrow, by our tests."], "caution": "Some of these results are doubtful; see the notes after them.", "values": {"host_band_gap_eV": 2.16, "stable_charges": [0, -1], "further_charges_may_be_stable": true, "transition_levels": [{"charges": "0/-1", "above_valence_band_eV": null, "below_conduction_band_eV": null}]}, "structure": {"origin_choice": 2, "cell": {"a": 3.946, "c": 6.935}, "sites": [["Nd", "2c", 0.25, 0.25, 0.2281], ["S", "2c", 0.25, 0.25, 0.6487], ["F", "2a", 0.75, 0.25, 0]], "relaxed_in": "r²SCAN", "starting_structure": "a measured one from the Crystallography Open Database"}, "ground_state": {"method": "r²SCAN", "program": "our DFT code", "energy_above_hull_meV_per_atom": 0, "magnetic_order_without_4f_moments": "none"}, "notes_on_the_results": {"notes": ["VASP then ran HSE06 on two of the defect's structures and on the perfect cell, with the atoms held. Those are the states that were stable in r²SCAN or might become so, and the hybrid hasn't tested any other charge. The valence-band top is the perfect cell's highest level, moved by r²SCAN's step from its k-point to the true top, and the gap of 2.2 eV is HSE06's by our DFT code. The 4f electrons of Nd are held in the core, so any band edge, level or trapping that they would bring is left out.", "As the Fermi level rises through the gap, the defect's charge goes from 0 to −1. (0/−1) isn't settled: at a charge of 0, the study in r²SCAN, with self-interaction taken out, traps its hole, and the hybrid binds it less than that study does, and by under 0.6 eV if at all, on a structure from that study. It isn't known whether the defect can turn positive.", "Counting from the valence-band top, the study from r²SCAN's energies, in the same gap, has (0/−1) at 0.42 eV. That study's energy at a charge of 0 isn't plain r²SCAN's, whose self-interaction tends to spread a carrier. The trapped hole's energy is taken from its orbital, as calculated in the same structure without that carrier.", "At a charge of −1, it has 5 S at 2.40 to 2.72 Å, where Nd had 4 F at 2.53 Å and 5 S at 2.92 Å (of which 4 F are now 3.14 to 3.17 Å away), and lies 0.7 Å off the site.", "With self-interaction taken out, the study in r²SCAN traps a hole 0.42 eV from the valence-band top, at a charge of 0. Methods can differ by half an eV or more on such a carrier, even on one structure.", "These further numbers aren't settled. A state at a charge of 0 isn't counted, since a carrier is bound less than in r²SCAN with its self-interaction taken out. If it is counted, then by HSE06's own states, at 0 and −1, (0/−1) lies 0.24 eV above the valence-band top.", "No starting structure put a second hole into the first one's distortion, so a state with two may lie lower than any here, which would deepen its level or add one."]}, "run_times": {"this_property": ["Our DFT code, r²SCAN single point (6 atoms, 96 k-points): 5 s on 4 vCPUs (Intel Xeon).", "Our DFT code, HSE06 single point with band energies (6 atoms, 108 k-points, bands at 2 k-points): 45 s on 16 vCPUs (Intel Xeon).", "Our DFT code, r²SCAN single point with band energies (6 atoms, 216 k-points, bands at 4 k-points): 6 s on 4 vCPUs (Intel Xeon).", "Our DFT code, r²SCAN DFPT Γ-point phonons, permittivity and Born charges with their ground state (6 atoms, 128 k-points, 128-point k-mesh for the field's response in a reduced basis, 1,008-point k-mesh for the sum of the electric susceptibility): 4.0 min on 4 vCPUs (Intel Xeon).", "pydefect, finite-size charge corrections, 16 runs: 1 to 4 s each on 4 vCPUs (AMD EPYC), summing to 36 s.", "Its runs, timed or not, include those on the perfect crystal, and the semilocal search for the defect's structures."]}}